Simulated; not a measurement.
{"material": "amorphous SiO₂/largely crystalline HfO₂ with an oxide layer of 50% Na and 50% Nb", "family": "dipole layers between amorphous silica and largely crystalline hafnia", "design": {"dopant": "Na", "codopant": "Nb", "share": 50}, "added_cations_1e14_per_cm2": {"Na": 3.63, "Nb": 3.63}, "method": "Learned potentials made this structure. NEP89 quenched the two films, and PET-MAD relaxed them, and then, with every mass set to 25 u, melted the middle of the stack at 5000 K, held it at 3200 K for 4.5 ps, cooled it to 1400 K in 9 ps and then to 100 K, and relaxed it. r²SCAN at 500 eV (PAW, Γ point, dipole correction) then relaxed it for up to 12 steps, towards 0.12 eV/Å. Atoms tagged 0 stayed where the potentials put them, and those tagged 2 moved as one body. The undoped stacks' and crystalline oxides' values were calculated beforehand in the DFT code, with the same PAW files. A threshold shift is the vacuum step of a blank, which is the same stack with a layer of HfO₂, less this stack's.", "check_against_measurements": "This method missed its check: for six elements, differences between mean shifts were 0.32 V off, where 0.25 was allowed and predicting no change gives 0.44. That supports a large change's direction, and not its size. The other quantities are unchecked. No measured shift was compared for Na. No measured shift was compared for Nb.", "limits": "There is no silicon channel, gate metal or fixed charge, and the layer was put at the interface by hand. The potentials have no explicit long-range electrostatics. PET-MAD's energies favour large dipoles more than r²SCAN's do, so it probably exaggerates differences between layers. The slab's free faces can set its gap. The melt's height is fixed by an assumed volume for each oxide, which the added thickness mostly repeats.", "note": "This is one small glass. Its step scatters from glass to glass by 0.6 to 1.2 V, depending on the layer, so only the mean of many is a prediction. A state's shares are as the DFT code divides it among the atoms, and another division would give other shares.", "zero_of_the_shifts": "The blank only adds HfO₂ to HfO₂, which should shift nothing, yet its vacuum step lies 0.26 ± 0.05 V from that of the stack with no layer, for an unknown cause. So the zero of these shifts is unsure by about that much, and those from the blank were mostly more negative than the measured ones.", "threshold_shift_of_all_cells_V": {"mean": -1.181, "standard_error": 0.086, "cells": 126, "mean_from_the_stack_with_no_layer": -0.92}, "r2SCAN": {"vacuum_step_hafnia_less_silica_eV": 0.571, "slab_gap_eV": 2.562, "highest_filled_state_shares": {"O": 0.95, "Si": 0.0, "Hf": 0.05, "Na": 0.0, "Nb": 0.0}, "lowest_empty_state_shares": {"O": 0.32, "Si": 0.04, "Hf": 0.0, "Na": 0.0, "Nb": 0.64}, "threshold_shift_V": -1.539, "largest_force_left_eV_per_angstrom": 0.099, "dopants": {"Na": {"effective_coordination_number": 3.89, "oxygen_bond_angstrom": 2.439, "share_of_its_oxygens_on_Si": 0.12, "share_of_its_oxygens_on_Hf": 0.59}, "Nb": {"effective_coordination_number": 4.2, "oxygen_bond_angstrom": 1.9, "share_of_its_oxygens_on_Si": 0.25, "share_of_its_oxygens_on_Hf": 0.44}}, "Si_O_Si_bridges": 46, "oxygens_on_one_Si": 4, "O_O_bonds": 0}, "structure_from_the_learned_potentials": {"cell_angstrom": [10.5, 10.5, 29.0], "elements": "O O O Si O O Si O O Si Si Si O O Si Si O Si O Si O Si Si Si O O Si O Si O O O Si Si O O Si O O Si O O Si O O O O O O O O O O Si O Si Si O O Si O O O O O O O O Si O O O O Hf Hf O O O O O O O O Hf Hf O O Hf O O O Hf O O O O Hf Hf O O O O Hf O Hf O O O Hf O Hf Hf O O O O O Hf Hf Hf O O O Hf Hf O O Hf O Hf O O O Hf O Hf O O O O Hf O Hf O Na O Nb Nb Na O Nb O O O Na Nb O O O O O Na O O", "tags": "01101111001111000100001000001101110101111011110100001100111001111000101021211221222121121211111111222211122221221211122112212211122222112112221111111111111111111111", "positions_angstrom": [[9.99, 1.163, 5.307], [6.752, 1.373, 10.75], [0.011, 0.082, 14.249], [6.334, 0.602, 7.097], [10.385, 8.468, 9.3], [6.843, 5.787, 12.166], [6.538, 4.234, 11.825], [0.005, 9.874, 11.839], [8.33, 4.993, 7.799], [7.31, 4.896, 9.063], [10.381, 1.939, 9.217], [5.1, 8.529, 9.987], [7.037, 7.951, 14.046], [0.576, 3.005, 10.221], [10.016, 8.405, 7.687], [2.273, 7.023, 6.917], [2.165, 5.665, 6.019], [7.424, 6.904, 11.107], [5.89, 4.426, 8.383], [10.462, 2.546, 6.096], [2.137, 4.033, 8.088], [7.879, 7.685, 5.873], [3.501, 3.482, 11.39], [8.198, 4.75, 6.182], [9.816, 9.944, 7.186], [5.176, 10.099, 6.545], [4.969, 8.501, 6.767], [7.59, 0.715, 6.078], [6.936, 1.461, 12.346], [7.254, 6.395, 9.58], [8.616, 7.689, 7.311], [4.924, 4.034, 11.927], [0.01, 6.162, 11.309], [10.153, 9.763, 10.251], [2.608, 6.528, 8.442], [7.357, 3.992, 10.417], [9.007, 10.452, 5.862], [3.354, 7.619, 13.754], [3.069, 4.625, 10.333], [7.743, 0.722, 9.682], [2.171, 3.393, 12.374], [3.49, 7.952, 6.322], [4.316, 0.495, 11.569], [1.104, 7.187, 11.966], [8.77, 1.918, 9.385], [8.217, 0.611, 12.888], [8.546, 9.016, 5.11], [9.06, 6.935, 11.336], [6.987, 0.029, 8.462], [0.841, 7.789, 6.966], [8.214, 6.169, 5.34], [1.482, 3.083, 5.735], [5.488, 0.775, 12.759], [0.617, 3.294, 11.829], [6.249, 7.796, 6.029], [5.566, 3.624, 6.984], [2.066, 5.208, 9.21], [4.802, 10.108, 10.291], [0.485, 0.485, 9.587], [2.477, 4.132, 6.503], [10.492, 2.224, 7.679], [7.094, 3.024, 12.796], [3.879, 7.758, 10.814], [6.443, 8.208, 10.911], [10.35, 2.048, 12.506], [5.664, 2.043, 7.297], [4.088, 3.887, 6.356], [4.992, 8.235, 8.356], [9.888, 0.523, 12.869], [6.736, 4.058, 5.936], [0.633, 5.692, 9.863], [9.41, 3.754, 5.752], [3.525, 0.404, 21.876], [8.975, 0.354, 19.77], [2.112, 5.661, 22.361], [5.176, 3.836, 18.169], [2.316, 0.41, 18.324], [8.733, 2.162, 23.841], [8.735, 9.158, 23.842], [2.373, 5.585, 20.185], [0.997, 0.411, 22.076], [6.248, 3.912, 22.076], [0.675, 9.162, 23.888], [6.319, 5.653, 18.407], [10.029, 0.41, 23.468], [0.731, 1.872, 16.372], [5.123, 0.528, 18.185], [2.113, 9.161, 22.362], [10.274, 0.272, 18.09], [8.734, 5.662, 23.843], [9.16, 6.463, 15.398], [9.024, 3.926, 19.71], [7.631, 2.179, 20.252], [4.877, 9.185, 19.94], [7.613, 5.654, 20.155], [4.918, 2.176, 20.112], [3.808, 7.394, 19.774], [6.33, 2.162, 18.672], [8.776, 7.405, 21.884], [3.483, 9.158, 23.834], [8.777, 0.406, 21.885], [0.674, 2.162, 23.889], [1.214, 9.192, 18.566], [2.366, 7.433, 18.353], [1.169, 5.582, 18.509], [6.249, 0.413, 22.076], [3.523, 3.908, 21.878], [0.995, 3.911, 22.073], [4.776, 7.411, 23.463], [2.395, 3.872, 18.154], [7.365, 9.162, 22.369], [2.111, 2.162, 22.361], [2.396, 9.184, 20.248], [5.922, 2.161, 23.89], [6.58, 5.945, 16.329], [7.666, 3.849, 18.216], [10.121, 2.116, 19.852], [4.776, 0.41, 23.462], [10.029, 3.91, 23.467], [1.077, 2.173, 18.421], [2.368, 2.196, 20.173], [0.998, 7.41, 22.075], [6.25, 7.412, 22.078], [3.769, 3.891, 19.723], [4.776, 3.91, 23.462], [5.923, 5.66, 23.89], [10.397, 3.961, 18.122], [6.31, 9.213, 18.457], [7.623, 9.141, 20.222], [7.363, 2.162, 22.368], [3.481, 2.159, 23.832], [3.483, 5.662, 23.833], [0.676, 5.66, 23.888], [10.028, 7.41, 23.467], [10.165, 9.102, 19.926], [8.943, 7.4, 19.775], [3.525, 7.406, 21.877], [4.889, 5.62, 19.956], [10.158, 5.698, 19.929], [8.774, 3.909, 21.885], [7.364, 5.662, 22.37], [5.923, 9.163, 23.889], [3.761, 0.442, 19.756], [1.26, 5.998, 16.336], [6.8, 10.339, 14.807], [9.058, 8.958, 16.034], [0.053, 7.463, 16.201], [2.724, 8.198, 12.258], [8.432, 4.251, 16.09], [7.652, 7.452, 18.24], [9.96, 0.426, 16.09], [10.326, 7.352, 18.066], [6.269, 8.952, 16.439], [3.772, 1.919, 10.996], [3.851, 7.641, 16.214], [7.428, 7.567, 15.708], [8.562, 9.992, 10.294], [3.122, 10.1, 12.25], [8.491, 1.357, 15.788], [5.098, 7.372, 18.197], [7.59, 0.435, 18.34], [1.75, 3.836, 15.708], [1.13, 9.043, 16.387], [10.403, 4.734, 12.133]]}, "structure_after_r2SCAN": {"cell_angstrom": [10.5, 10.5, 29.0], "elements": "O O O Si O O Si O O Si Si Si O O Si Si O Si O Si O Si Si Si O O Si O Si O O O Si Si O O Si O O Si O O Si O O O O O O O O O O Si O Si Si O O Si O O O O O O O O Si O O O O Hf Hf O O O O O O O O Hf Hf O O Hf O O O Hf O O O O Hf Hf O O O O Hf O Hf O O O Hf O Hf Hf O O O O O Hf Hf Hf O O O Hf Hf O O Hf O Hf O O O Hf O Hf O O O O Hf O Hf O Na O Nb Nb Na O Nb O O O Na Nb O O O O O Na O O", "tags": "01101111001111000100001000001101110101111011110100001100111001111000101021211221222121121211111111222211122221221211122112212211122222112112221111111111111111111111", "positions_angstrom": [[9.99, 1.163, 5.307], [6.752, 1.361, 10.755], [-0.088, -0.0, 14.322], [6.334, 0.602, 7.097], [10.375, 8.46, 9.297], [6.835, 5.764, 12.144], [6.54, 4.206, 11.821], [-0.009, 9.852, 11.857], [8.33, 4.993, 7.799], [7.31, 4.896, 9.063], [10.377, 1.915, 9.22], [5.091, 8.513, 10.0], [6.737, 7.769, 14.235], [0.57, 2.972, 10.228], [10.016, 8.405, 7.687], [2.273, 7.023, 6.917], [2.165, 5.665, 6.019], [7.418, 6.884, 11.102], [5.89, 4.426, 8.383], [10.462, 2.546, 6.096], [2.137, 4.033, 8.088], [7.879, 7.685, 5.873], [3.5, 3.457, 11.372], [8.198, 4.75, 6.182], [9.816, 9.944, 7.186], [5.176, 10.099, 6.545], [4.969, 8.501, 6.767], [7.59, 0.715, 6.078], [6.919, 1.43, 12.36], [7.25, 6.396, 9.567], [8.616, 7.689, 7.311], [4.925, 4.002, 11.906], [0.006, 6.126, 11.305], [10.142, 9.745, 10.272], [2.608, 6.528, 8.442], [7.369, 3.986, 10.406], [9.007, 10.452, 5.862], [3.301, 7.633, 13.753], [3.072, 4.617, 10.327], [7.741, 0.702, 9.698], [2.176, 3.36, 12.35], [3.49, 7.952, 6.322], [4.298, 0.482, 11.55], [1.096, 7.15, 11.948], [8.768, 1.892, 9.378], [8.201, 0.574, 12.879], [8.546, 9.016, 5.11], [9.055, 6.9, 11.332], [6.987, 0.029, 8.462], [0.841, 7.789, 6.966], [8.214, 6.169, 5.34], [1.482, 3.083, 5.735], [5.456, 0.765, 12.736], [0.614, 3.247, 11.843], [6.249, 7.796, 6.029], [5.566, 3.624, 6.984], [2.065, 5.206, 9.214], [4.81, 10.096, 10.276], [0.47, 0.459, 9.586], [2.477, 4.132, 6.503], [10.492, 2.224, 7.679], [7.092, 2.997, 12.784], [3.88, 7.736, 10.816], [6.443, 8.192, 10.913], [10.367, 2.0, 12.541], [5.664, 2.043, 7.297], [4.088, 3.887, 6.356], [4.992, 8.235, 8.356], [9.871, 0.482, 12.928], [6.736, 4.058, 5.936], [0.621, 5.668, 9.844], [9.41, 3.754, 5.752], [3.169, 0.256, 22.046], [8.623, 0.215, 19.928], [1.757, 5.512, 22.53], [4.82, 3.693, 18.341], [1.974, 0.258, 18.502], [8.377, 2.014, 24.01], [8.379, 9.01, 24.011], [2.021, 5.444, 20.345], [0.642, 0.263, 22.245], [5.893, 3.764, 22.246], [0.32, 9.014, 24.057], [5.969, 5.498, 18.581], [9.673, 0.262, 23.638], [0.507, 1.722, 16.538], [4.776, 0.371, 18.369], [1.758, 9.012, 22.531], [9.935, 0.129, 18.226], [8.378, 5.514, 24.013], [8.819, 6.284, 15.66], [8.672, 3.779, 19.888], [7.282, 2.034, 20.417], [4.531, 9.042, 20.125], [7.265, 5.518, 20.309], [4.566, 2.032, 20.286], [3.459, 7.253, 19.95], [5.977, 2.016, 18.852], [8.421, 7.257, 22.053], [3.128, 9.01, 24.004], [8.421, 0.258, 22.054], [0.319, 2.013, 24.058], [0.864, 9.044, 18.751], [2.032, 7.296, 18.508], [0.823, 5.442, 18.681], [5.894, 0.265, 22.245], [3.168, 3.76, 22.047], [0.64, 3.762, 22.242], [4.421, 7.262, 23.632], [2.049, 3.733, 18.328], [7.009, 9.014, 22.538], [1.756, 2.014, 22.53], [2.044, 9.032, 20.414], [5.567, 2.013, 24.059], [6.201, 5.797, 16.506], [7.319, 3.7, 18.391], [9.771, 1.966, 20.015], [4.42, 0.262, 23.631], [9.673, 3.762, 23.636], [0.743, 2.022, 18.61], [2.015, 2.054, 20.333], [0.642, 7.262, 22.244], [5.894, 7.264, 22.247], [3.422, 3.751, 19.903], [4.421, 3.762, 23.631], [5.568, 5.512, 24.059], [10.044, 3.814, 18.282], [5.967, 9.074, 18.639], [7.271, 8.992, 20.37], [7.008, 2.014, 22.537], [3.126, 2.011, 24.001], [3.128, 5.514, 24.002], [0.321, 5.511, 24.057], [9.673, 7.262, 23.636], [9.814, 8.965, 20.095], [8.595, 7.255, 19.941], [3.17, 7.258, 22.046], [4.541, 5.476, 20.123], [9.812, 5.555, 20.087], [8.418, 3.761, 22.054], [7.008, 5.513, 22.539], [5.567, 9.015, 24.058], [3.416, 0.291, 19.936], [0.93, 5.844, 16.488], [6.792, 10.126, 14.941], [8.784, 8.81, 16.103], [-0.27, 7.315, 16.373], [2.702, 8.193, 12.249], [8.358, 4.046, 16.402], [7.342, 7.309, 18.369], [9.802, 0.247, 16.205], [9.996, 7.225, 18.235], [5.952, 8.82, 16.601], [3.765, 1.903, 10.949], [3.591, 7.678, 16.423], [7.085, 7.393, 15.913], [8.55, 9.96, 10.292], [3.103, 10.091, 12.217], [8.325, 1.142, 15.835], [4.776, 7.247, 18.391], [7.252, 0.308, 18.491], [1.651, 3.68, 16.018], [0.808, 8.927, 16.545], [10.403, 4.695, 12.119]]}, "run_times": ["melt and quench of 2 cells with the learned potential PET-MAD, 64 runs (164 atoms): 2,143 to 8,063 s each on 4 vCPUs (AMD EPYC, Intel Xeon).", "r²SCAN relaxation, 127 runs (164 atoms): 98 to 1,112 s each on 16 vCPUs (AMD EPYC, Intel Xeon).", "HSE06 single point, 3 runs (164 atoms): 463 to 929 s each on 16 vCPUs (AMD EPYC, Intel Xeon)."]}